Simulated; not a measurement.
{"formula": "K3ReO2(CN)4", "space_group": "P-1", "property": "electric field gradients and quadrupole couplings", "method": {"name": "r²SCAN", "program": "dft", "known_error": "In our tests on 74 crystals, 83 quadrupole couplings of various elements lay typically 10% from the measured ones, and within 25% four times in five, though small ones can be far off."}, "notes": ["The gradients are for atoms at rest. Vzz is the tensor's principal value of largest size. A coupling is the size of eQVzz/h, for the isotope's tabulated quadrupole moment Q (Stone, IAEA, INDC(NDS)-0833, 2021). A site's number counts its element's sites in the structure's order. The gradients are calculated with harder PAW data than usual, which can change the gradients at elements other than Re by about a tenth.", "Spin–orbit coupling is left out, which can move the gradients at and beside Re. In our tests it moved some heavy elements' by next to nothing, and Bi's in Bi₂Se₃ by over half.", "The remaining notes are on the crystal's structure and ground state.", "The gap in r²SCAN is typically 20 to 30% too narrow, by our tests."], "caution": "The crystal's structure or ground state is in some doubt; see the notes after the results.", "structure": {"cell": {"a": 6.315, "b": 6.968, "c": 7.45, "alpha": 107.87, "beta": 110.14, "gamma": 104.72}, "sites": [["K", "1a", 0, 0, 0], ["K", "2i", 0.4588, 0.6648, 0.3032], ["Re", "1g", 0, 0.5, 0.5], ["C", "2i", 0.1007, 0.4022, 0.7487], ["C", "2i", 0.3259, 0.7935, 0.6712], ["O", "2i", 0.1608, 0.3643, 0.3897], ["N", "2i", 0.1549, 0.3421, 0.8808], ["N", "2i", 0.4914, 0.0521, 0.2532]], "relaxed_in": "r²SCAN", "starting_structure": "a measured one from the Crystallography Open Database"}, "values": {"sites": {"K1": {"Vzz_1e21_V_per_m2": 1.45, "asymmetry": 0.09, "isotope": "39K", "quadrupole_coupling_size_MHz": 2.12, "highest_NQR_line_MHz": 1.06}, "K2": {"Vzz_1e21_V_per_m2": 1.05, "asymmetry": 0.75, "isotope": "39K", "quadrupole_coupling_size_MHz": 1.54, "highest_NQR_line_MHz": 0.838}, "Re": {"Vzz_1e21_V_per_m2": -33.8, "asymmetry": 0.11, "Vzz_axis": "towards a neighbouring O", "isotope": "187Re", "quadrupole_coupling_size_MHz": 1583, "highest_NQR_line_MHz": 474}, "C1": {"Vzz_1e21_V_per_m2": -7.28, "asymmetry": 0.03}, "C2": {"Vzz_1e21_V_per_m2": -7.26, "asymmetry": 0.04}, "O": {"Vzz_1e21_V_per_m2": -7.09, "asymmetry": 0.03, "isotope": "17O", "quadrupole_coupling_size_MHz": 4.39, "highest_NQR_line_MHz": 1.32}, "N1": {"Vzz_1e21_V_per_m2": -8.14, "asymmetry": 0.32, "isotope": "14N", "quadrupole_coupling_size_MHz": 4.02, "highest_NQR_line_MHz": 3.34}, "N2": {"Vzz_1e21_V_per_m2": -8.08, "asymmetry": 0.29, "isotope": "14N", "quadrupole_coupling_size_MHz": 3.99, "highest_NQR_line_MHz": 3.28}}}, "ground_state": {"method": "r²SCAN", "program": "dft", "energy_above_hull_meV_per_atom": 126, "magnetic_order": "none"}, "notes_on_the_results": {"notes": ["By Löwdin's projections, Re's d orbitals hold 5.16 electrons, and dxy + dx²−y² − (dxz + dyz)/2 − dz² is +0.94, with z along the axis of Vzz. These counts move charge from anions to cations, so they compare only between sites with like neighbours, and to about 0.03 electron. A positive imbalance makes Vzz more positive, but uneven p orbitals, which aren't counted, often outweigh it.", "The remaining notes are on the crystal's structure and ground state.", "Learned potentials relaxed some other structures of this formula and put them higher, and DFT didn't calculate them, so one may still be lower."]}, "run_times": {"this_property": ["r²SCAN single point with electric field gradients (14 atoms, 150 k-points, 800 eV cutoff): 17 s on 16 vCPUs (AMD EPYC).", "r²SCAN single point (14 atoms, 150 k-points): 11 s on 16 vCPUs (AMD EPYC).", "Together these used 7.5 vCPU-minutes."]}}